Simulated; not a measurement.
{"subject": "Diffusion of F as an interstitial along the coincidence interface of RuAl(110) with O-terminated α-quartz SiO2(0001)", "series": ["Interstitials diffusing along the coincidence interface of RuAl(110) with O-terminated α-quartz SiO2(0001), in which the moving element changes", "Diffusion of F as an interstitial along interfaces of RuAl (CsCl type), in which the liner or cap changes"], "method": "Plane-wave PAW r²SCAN, at a cutoff of 570 eV, with no spin–orbit coupling, zero-point energy, tunnelling or entropy. The periodic cell has 234 sites and one defect, 8.4 Å from its images. Its size is fixed, as are the atoms at its second interface, 13.8 Å away through the RuAl and 10.7 Å on the other side. The perfect crystal's cell has 128 sites, and meshes that are about as dense. A learned potential proposed the defect's forms and the hops between them, some of several atoms at once, from 4.5 Å into the RuAl, where heights are negative, to 1.0 Å beyond the interface. The guest wasn't tried on the sites of the SiO2 or inside that, where it may lie lower. An optimiser of ours then relaxed on r²SCAN's forces the forms that might be lowest, and the forms and saddles of the lowest routes, aiming at 0.03 eV/Å, on 3 k-points and with a Gaussian smearing of 0.25 eV. Those runs had no spin. Hops in which atoms pass from site to site in a ring round the cell, or that take an antisite about half its width from the rest of the defect, were left out. Each relaxed hop was traced from end to end, in steps that move no atom by more than about 1 Å, so a short one may have no points but its ends and its top. No frequencies were calculated. Each energy is a single point on 19 k-points, with a search for lower electronic states, extrapolated from a smearing of 0.15 eV. There the program solves a few k-points and interpolates to the rest, and the search's trials take a coarser mesh. The other methods are such single points on r²SCAN's deciding structures, on 19 k-points, scaled to their own volume of RuAl: PBEsol (510 eV, lengths × 0.9975) and RPBE (510 eV, lengths × 1.0131). Lengths, charges and moments are r²SCAN's. A route is a chain of hops that carries F on without end, at least partly along the named direction, and its migration barrier is its highest point over that defect's lowest form. Each migration barrier counts from the lowest state in its own cell, so where the interface binds the mover it can have a higher one than the crystal and still carry more.", "known_errors": "In random cases without a gap, a second search, twice as hard and on another potential, changed the easiest direction's value by 0.03 eV on average (2% of the mean value), and by over 0.1 eV in 4 of 32, and the other direction's by 0.02 eV on average (1% of the mean value), and by over 0.1 eV in 3 of 32. In tests, mostly of metals' grain boundaries, a new search in a cell of about twice the area changed the easiest direction's value by 0.15 eV on average (8% of the mean value), and by over 0.1 eV in 7 of 12, and the other direction's by 0.13 eV on average (6% of the mean value), and by over 0.1 eV in 3 of 11. One ordered boundary or interface at 0 K isn't a real one, which is more disordered and has many routes.", "lab_check": "This sort missed its lab check, of activation energies along wires' interfaces. Differences between liners or caps were off by 0.39 eV, or 128% of their measured size. Real liners and caps are often amorphous, and ours are crystals.", "clean_interface": {"method": "r²SCAN", "surface_cells_of_wire_and_partner": [10, 6], "angle_between_their_shortest_lattice_vectors_deg": 0.0, "wire_strain_percent": 0, "partner_principal_strains_percent": [1.1, -1.0], "wire_thickness_A": 13.8, "partner_thickness_A": 10.7, "wire_atoms_in_a_full_layer": 20, "wire_atoms_added_at_the_interface": 12, "wires_outer_layers": [{"atoms": 12, "spacing_from_the_partners_first_layer_A": 1.12}], "pairs_across_the_interface": {"Al-O": {"shortest_A": 1.73, "within_2.24_A": {"pairs_per_nm2": 15.1, "mean_A": 1.89}}, "Al-Si": {"shortest_A": 2.64, "within_2.78_A": {"pairs_per_nm2": 0.8, "mean_A": 2.64}}, "Ru-O": {"shortest_A": 2.17, "within_2.54_A": {"pairs_per_nm2": 1.6, "mean_A": 2.18}}, "Ru-Si": {"shortest_A": 3.04, "within_3.08_A": {"pairs_per_nm2": 0.8, "mean_A": 3.04}}}, "work_of_separation_J_m2": 6.27, "parted_face": "The faces keep the interface's own arrangement or number of atoms, so they aren't both perfect.", "work_of_adhesion_against_a_perfect_face_J_m2": 5.44, "work_of_parting_one_layer_within_the_wire_J_m2": 3.55, "bonds_that_the_partners_bare_face_formed_A": {"O-O": [1.61, 1.61, 1.61, 1.61, 1.61, 1.62]}, "partner": "Every layer of it has distorted, by 0.17 to 1.03 Å.", "doubts": ["Some of these results are doubtful; see the notes after them."], "found_by": "learned potentials' searches over translations and the number of the wire's formula units, with the lowest forms relaxed in r²SCAN. The orientation and termination were chosen, and the interface was kept sharp.", "antisites": "The clean interface already has Ru on sites of the crystal's Al (2.4 to 2.6 Å from the plane). Sites here are named by their atoms in the clean cell. So a guest or vacancy in such an atom's place is really on the other sublattice, and its binding includes that antisite's removal, while the other element in its place restores the crystal's order.", "notes_on_the_results": {"doubts": ["It has an electronic state 0.10 eV a cell below the one in which it was relaxed."]}}, "doubts": ["Some of these results are doubtful; see the notes after them."], "in_the_perfect_crystal": [{"defect": "F as an interstitial", "searched": {"PET-MAD": {"starts": 23, "forms": 2, "paths": 60}, "r²SCAN": {"forms": 2, "paths": 11, "further_tops_looked_at": 5}}, "forms": [{"form": "A", "F": {"neighbours_A": {"Al": [1.89, 1.89], "Ru": [2.11, 2.11]}, "next_atom_beyond_those_A": 2.74, "Voronoi_volume_A3": 10.1, "Bader_charge_e": -0.96, "moment_muB": 0.0}, "over_the_lowest_form_eV": {"r²SCAN": 0.0}}, {"form": "B", "F": {"neighbours_A": {"Al": [1.85, 1.85], "Ru": [2.24, 2.26, 2.27, 2.29]}, "next_atom_beyond_those_A": 3.35, "Voronoi_volume_A3": 9.4, "Bader_charge_e": -0.96, "moment_muB": 0.0}, "over_the_lowest_form_eV": {"r²SCAN": 0.17}}], "main_hops": [{"hop": 1, "between_forms": ["A", "A"], "atoms_that_move_A": [["F", 2.98], ["Ru", 0.9]], "F_at_the_top": {"neighbours_A": {"Al": [1.87, 2.25, 2.28], "Ru": [2.09, 2.09]}, "next_atom_beyond_those_A": 2.63, "Voronoi_volume_A3": 10.2, "Bader_charge_e": -0.96, "moment_muB": 0.0}, "top_over_its_two_ends_eV": {"r²SCAN": [0.12, 0.12]}, "top_over_the_lowest_form_eV": {"r²SCAN": 0.12}}], "lowest_route_in_any_direction": {"hops_in_a_repeat": 2, "repeat_A": 2.98, "highest_hop": 1, "migration_barrier_eV": {"r²SCAN": 0.12, "PBEsol": 0.12, "RPBE": 0.1}}}], "at_the_interface": [{"defect": "F as an interstitial", "searched": {"PET-MAD": {"starts": 224, "forms": 45, "paths": 692}, "r²SCAN": {"forms": 30, "paths": 12, "further_tops_looked_at": 32}}, "forms": [{"form": "A", "F": {"height_A": 0.03, "neighbours_A": {"Al": [1.77, 2.06]}, "next_atom_beyond_those_A": 2.56, "Voronoi_volume_A3": 14.5, "Bader_charge_e": -0.93, "moment_muB": -0.0}, "over_the_lowest_form_eV": {"r²SCAN": 0.0}}, {"form": "B", "F": {"height_A": 0.07, "neighbours_A": {"Al": [1.75, 2.05]}, "next_atom_beyond_those_A": 2.56, "Voronoi_volume_A3": 14.3, "Bader_charge_e": -0.93, "moment_muB": -0.0}, "over_the_lowest_form_eV": {"r²SCAN": 0.03}}, {"form": "C", "F": {"height_A": -0.05, "neighbours_A": {"Al": [1.77, 1.91]}, "next_atom_beyond_those_A": 2.53, "Voronoi_volume_A3": 14.4, "Bader_charge_e": -0.94, "moment_muB": -0.0}, "atoms_between_sites": ["Al", "F"], "host_atoms_well_off_their_sites": 1, "over_the_lowest_form_eV": {"r²SCAN": 0.06}}, {"form": "D", "F": {"height_A": 0.17, "neighbours_A": {"Al": [1.8, 1.85]}, "next_atom_beyond_those_A": 2.45, "Voronoi_volume_A3": 12.7, "moment_muB": 0.0}, "atoms_between_sites": ["Al", "F"], "host_atoms_well_off_their_sites": 1, "over_the_lowest_form_eV": {"r²SCAN": 0.1}}, {"form": "E", "F": {"height_A": 0.36, "neighbours_A": {"Al": [1.9, 1.97]}, "next_atom_beyond_those_A": 2.34, "Voronoi_volume_A3": 13.7, "Bader_charge_e": -0.93, "moment_muB": 0.01}, "over_the_lowest_form_eV": {"r²SCAN": 0.2}}, {"form": "F", "F": {"height_A": 0.31, "neighbours_A": {"Al": [1.74, 1.97]}, "next_atom_beyond_those_A": 2.44, "Voronoi_volume_A3": 13.9, "Bader_charge_e": -0.95, "moment_muB": -0.0}, "atoms_between_sites": ["F", "O"], "host_atoms_well_off_their_sites": 1, "over_the_lowest_form_eV": {"r²SCAN": 0.26}}, {"form": "G", "F": {"height_A": -0.04, "neighbours_A": {"Al": [1.8, 2.01]}, "next_atom_beyond_those_A": 2.55, "Voronoi_volume_A3": 13.7, "Bader_charge_e": -0.94, "moment_muB": 0.0}, "atoms_between_sites": ["F", "O"], "host_atoms_well_off_their_sites": 1, "over_the_lowest_form_eV": {"r²SCAN": 0.53}}, {"form": "H", "F": {"height_A": 0.54, "neighbours_A": {"Al": [1.74]}, "next_atom_beyond_those_A": 2.28, "Voronoi_volume_A3": 15.2, "Bader_charge_e": -0.87, "moment_muB": -0.0}, "over_the_lowest_form_eV": {"r²SCAN": 0.54}}, {"form": "I", "F": {"height_A": 0.21, "neighbours_A": {"Al": [1.76]}, "next_atom_beyond_those_A": 2.2, "Voronoi_volume_A3": 14.1, "Bader_charge_e": -0.87, "moment_muB": -0.01}, "over_the_lowest_form_eV": {"r²SCAN": 0.61}}, {"form": "J", "F": {"height_A": -0.34, "neighbours_A": {"Al": [1.86, 2.01], "O": [2.3], "Ru": [2.34]}, "next_atom_beyond_those_A": 2.71, "Voronoi_volume_A3": 15.1, "Bader_charge_e": -0.91, "moment_muB": -0.0}, "atoms_between_sites": ["Al", "F"], "host_atoms_well_off_their_sites": 1, "over_the_lowest_form_eV": {"r²SCAN": 0.85}}, {"form": "K", "F": {"height_A": 0.1, "neighbours_A": {"Al": [1.85, 1.92]}, "next_atom_beyond_those_A": 2.44, "Voronoi_volume_A3": 14.4, "Bader_charge_e": -0.95, "moment_muB": 0.0}, "atoms_between_sites": ["F", "O"], "host_atoms_well_off_their_sites": 1, "over_the_lowest_form_eV": {"r²SCAN": 0.96}}], "main_hops": [{"hop": 1, "between_forms": ["I", "E"], "atoms_that_move_A": [["F", 3.05]], "F_at_the_top": {"height_A": 0.4, "neighbours_A": {"Si": [1.87], "Ru": [2.23], "O": [2.25, 2.39]}, "next_atom_beyond_those_A": 2.59, "Voronoi_volume_A3": 14.7, "Bader_charge_e": -0.86, "moment_muB": 0.01}, "top_over_its_two_ends_eV": {"r²SCAN": [0.71, 1.11]}, "top_over_the_lowest_form_eV": {"r²SCAN": 1.31}}, {"hop": 2, "between_forms": ["K", "F"], "atoms_that_move_A": [["F", 2.19], ["O", 1.53], ["O", 1.23], ["O", 0.81]], "F_at_the_top": {"height_A": -0.21, "neighbours_A": {"Al": [1.77]}, "next_atom_beyond_those_A": 2.45, "Voronoi_volume_A3": 15.8, "Bader_charge_e": -0.92, "moment_muB": -0.0}, "top_over_its_two_ends_eV": {"r²SCAN": [0.53, 1.22]}, "top_over_the_lowest_form_eV": {"r²SCAN": 1.49}}, {"hop": 3, "between_forms": ["D", "J"], "atoms_that_move_A": [["F", 3.67]], "F_at_the_top": {"height_A": 0.77, "neighbours_A": {"Al": [1.71]}, "next_atom_beyond_those_A": 2.13, "Voronoi_volume_A3": 13.9, "Bader_charge_e": -0.93, "moment_muB": -0.0}, "top_over_its_two_ends_eV": {"r²SCAN": [1.46, 0.71]}, "top_over_the_lowest_form_eV": {"r²SCAN": 1.56}}, {"hop": 4, "between_forms": ["G", "H"], "atoms_that_move_A": [["F", 4.4], ["O", 0.91]], "F_at_the_top": {"height_A": 0.57, "neighbours_A": {"Al": [1.74]}, "next_atom_beyond_those_A": 2.24, "Voronoi_volume_A3": 16.2, "Bader_charge_e": -0.87, "moment_muB": -0.0}, "top_over_its_two_ends_eV": {"r²SCAN": [1.23, 1.22]}, "top_over_the_lowest_form_eV": {"r²SCAN": 1.76}}], "lowest_route_along_[001]": {"hops_in_a_repeat": 11, "repeat_A": {"[001]": 14.91, "[1-10]": 8.44}, "highest_hop": 4, "migration_barrier_eV": {"r²SCAN": 1.76, "PBEsol": 1.81, "RPBE": 1.63}}, "lowest_route_along_[1-10]": {"hops_in_a_repeat": 11, "repeat_A": {"[001]": 14.91, "[1-10]": 8.44}, "highest_hop": 4, "migration_barrier_eV": {"r²SCAN": 1.76, "PBEsol": 1.81, "RPBE": 1.63}}}], "result": {"in the perfect crystal": {"migration_barrier_eV": {"r²SCAN": 0.12, "PBEsol": 0.12, "RPBE": 0.1}}, "along [001]": {"migration_barrier_eV": {"r²SCAN": 1.76, "PBEsol": 1.81, "RPBE": 1.63}}, "along [1-10]": {"migration_barrier_eV": {"r²SCAN": 1.76, "PBEsol": 1.81, "RPBE": 1.63}}, "segregation_energy_eV_negative_if_bound": {"r²SCAN": -5.14, "PBEsol": -5.07, "RPBE": -4.93}, "easiest_top_over_the_lowest_state_in_the_perfect_crystal_eV": {"r²SCAN": -3.38, "PBEsol": -3.26, "RPBE": -3.31}, "easiest_direction_less_the_perfect_crystal_eV": {"r²SCAN": 1.64, "PBEsol": 1.69, "RPBE": 1.53}, "agreement": "The methods agree on the sign. In r²SCAN, PBEsol and RPBE the migration barrier is higher along the interface. They span 0.16 eV, or 9% of the largest.", "with_the_segregation_energy_counted": {"about": "That difference plus the segregation energy is the change in the activation energy of the flux that this defect carries, while it's dilute and in equilibrium with the perfect crystal. A strongly bound one soon fills its sites, and then gains less. Another defect may carry more.", "easiest_direction_less_the_perfect_crystal_eV": {"r²SCAN": -3.5, "PBEsol": -3.38, "RPBE": -3.4}, "agreement": "The methods agree on the sign. In r²SCAN, PBEsol and RPBE that flux has a lower activation energy along the interface. They span 0.12 eV, or 3% of the largest."}, "log10_rates": {"about": "The common logarithm of (kT/h) exp(−E/kT), per second, with that migration barrier as E. The prefactor is assumed, and entropies and correlation are left out, so it may be off by a few powers of ten. It's for a defect that is already there.", "at_100_C": {"easiest direction": {"r²SCAN": -10.9, "PBEsol": -11.6, "RPBE": -9.1, "spread": 2.5}, "perfect crystal": {"r²SCAN": 11.3, "PBEsol": 11.3, "RPBE": 11.5, "spread": 0.2}}, "at_400_C": {"easiest direction": {"r²SCAN": -0.0, "PBEsol": -0.4, "RPBE": 0.9, "spread": 1.3}, "perfect crystal": {"r²SCAN": 12.2, "PBEsol": 12.2, "RPBE": 12.4, "spread": 0.2}}}}, "structures": {"of": "F as an interstitial, at the interface, relaxed in r²SCAN", "cell_A": [[0.0, 8.4365, 0.0], [-14.9137, 0.0, 0.0], [-0.4803, -0.4658, 24.4985]], "interface_at_z_A": 12.25, "symbols": "Ru Al Ru Al Ru Al Ru Al Ru Al Ru Al Ru Al Ru Al Ru Al Ru Al Si Si Si Si Si Si O O O O O O O O O O O O Ru Al Ru Al Ru Al Ru Al Ru Al Ru Al Ru Al Ru Al Ru Al Ru Al Ru Al Ru Al Ru Al Ru Al Ru Al Ru Al Ru Al Ru Al Ru Al Ru Al Ru Al Ru Al Ru Al Ru Al Ru Al Ru Al Ru Al Ru Al Ru Al Ru Al Ru Al Ru Al Ru Al Ru Al Ru Al Ru Al Ru Al Ru Al Ru Al Ru Al Ru Al Ru Al Ru Al Ru Al Ru Al Ru Al Ru Al Ru Al Ru Al Ru Al O O O O O O O O O O O O Si Si Si Si Si Si O O O O O O O O O O O O Si Si Si Si Si Si O O O O O O O O O O O O Si Si Si Si Si Si O O O O O O O O O O O O Si Si Si Si Si Si O O O O O O O O O O O O Ru Ru Ru Al Al Al Al Al Ru Ru Al Ru F", "lowest_form_A": [[2.06, -0.82, 23.58], [3.82, -7.45, 23.64], [2.19, -5.2, 23.88], [3.66, -2.78, 23.63], [5.43, -0.89, 23.56], [6.61, -6.88, 23.72], [4.87, -5.05, 23.5], [6.68, -3.21, 23.64], [8.08, -0.75, 23.67], [9.74, -7.26, 23.38], [8.36, -5.07, 23.51], [9.58, -2.79, 23.76], [11.22, -0.86, 23.61], [12.68, -7.21, 23.81], [11.17, -5.09, 23.8], [12.56, -3.02, 23.34], [14.09, -0.95, 23.8], [0.52, -7.18, 23.4], [14.11, -5.05, 23.71], [0.78, -3.08, 23.68], [0.29, -2.57, 21.15], [5.18, -2.75, 21.06], [10.23, -2.83, 21.06], [2.67, -6.99, 21.08], [7.71, -7.05, 21.05], [12.63, -6.87, 21.21], [1.59, -2.43, 22.08], [6.38, -2.33, 22.07], [11.56, -2.48, 21.91], [3.97, -6.7, 22.0], [8.97, -6.5, 21.9], [13.91, -6.81, 22.22], [4.13, -3.53, 22.04], [9.16, -3.43, 22.13], [14.15, -3.05, 22.34], [6.81, -7.83, 22.19], [11.47, -7.27, 22.32], [1.57, -7.72, 22.04], [2.66, -6.62, 1.05], [4.27, -4.56, 1.31], [2.69, -2.5, 1.18], [4.17, -0.38, 1.16], [5.65, -6.7, 1.18], [7.14, -4.59, 1.16], [5.67, -2.47, 1.14], [7.13, -0.36, 1.25], [8.67, -6.72, 1.1], [10.07, -4.56, 1.24], [8.61, -2.47, 1.18], [10.15, -0.38, 1.2], [11.57, -6.67, 1.18], [13.17, -4.61, 1.29], [11.67, -2.52, 1.11], [13.05, -0.32, 1.27], [14.67, -6.73, 1.2], [1.09, -4.54, 1.32], [14.57, -2.42, 1.14], [1.26, -0.37, 1.26], [2.68, -4.58, 3.34], [4.18, -2.48, 3.32], [2.7, -0.37, 3.31], [4.15, -6.68, 3.31], [5.68, -4.6, 3.34], [7.12, -2.46, 3.3], [5.64, -0.36, 3.31], [7.17, -6.71, 3.29], [8.62, -4.57, 3.28], [10.16, -2.48, 3.26], [8.65, -0.38, 3.31], [10.09, -6.68, 3.3], [11.62, -4.59, 3.3], [13.11, -2.47, 3.31], [11.6, -0.36, 3.3], [13.12, -6.7, 3.29], [14.61, -4.58, 3.37], [1.19, -2.47, 3.31], [14.62, -0.37, 3.3], [1.22, -6.7, 3.32], [2.68, -2.46, 5.46], [4.21, -0.36, 5.42], [2.68, -6.73, 5.47], [4.12, -4.59, 5.41], [5.65, -2.49, 5.46], [7.12, -0.36, 5.41], [5.66, -6.67, 5.46], [7.19, -4.58, 5.4], [8.65, -2.46, 5.39], [10.14, -0.35, 5.42], [8.63, -6.69, 5.42], [10.13, -4.57, 5.36], [11.63, -2.46, 5.4], [13.13, -0.35, 5.38], [11.62, -6.68, 5.38], [13.09, -4.58, 5.43], [14.6, -2.47, 5.43], [1.16, -0.37, 5.39], [14.62, -6.68, 5.42], [1.23, -4.58, 5.46], [2.64, -0.38, 7.55], [4.14, -6.7, 7.57], [2.75, -4.6, 7.7], [4.15, -2.48, 7.55], [5.58, -0.36, 7.67], [7.17, -6.71, 7.54], [5.67, -4.59, 7.52], [7.18, -2.43, 7.46], [8.63, -0.34, 7.5], [10.15, -6.68, 7.52], [8.64, -4.58, 7.53], [10.15, -2.43, 7.47], [11.68, -0.35, 7.48], [13.1, -6.66, 7.45], [11.56, -4.55, 7.5], [13.11, -2.46, 7.56], [14.64, -0.35, 7.56], [1.17, -6.65, 7.55], [14.6, -4.57, 7.51], [1.14, -2.51, 7.52], [2.63, -6.64, 9.85], [4.42, -6.67, 11.94], [2.57, -2.58, 9.68], [4.07, -2.55, 11.64], [5.66, -6.76, 9.67], [7.18, -5.93, 11.56], [5.74, -2.37, 9.61], [9.96, -1.75, 11.6], [8.69, -6.61, 9.74], [10.15, -4.56, 9.66], [7.08, -4.47, 9.55], [10.18, -0.24, 9.42], [11.71, -6.64, 9.61], [13.06, -4.48, 9.48], [11.52, -2.39, 9.77], [13.13, -0.4, 9.63], [14.5, -6.7, 9.67], [0.96, -4.59, 9.63], [14.61, -2.46, 9.78], [7.36, -0.28, 9.69], [1.35, -3.83, 12.84], [7.37, -4.22, 12.65], [12.61, -4.47, 12.62], [4.44, -8.11, 13.04], [10.07, -8.52, 12.64], [0.45, -0.47, 12.79], [2.94, -1.84, 12.97], [8.53, -1.89, 12.97], [13.11, -1.81, 13.17], [5.9, -6.08, 12.95], [10.21, -5.67, 13.03], [0.01, -6.12, 13.0], [3.65, -0.74, 13.95], [9.08, -0.62, 13.84], [14.13, -0.82, 13.87], [6.48, -4.86, 13.86], [11.39, -4.85, 13.72], [0.87, -4.99, 13.87], [-0.05, -4.2, 14.94], [5.35, -3.9, 14.48], [10.76, -3.5, 14.34], [2.54, -8.35, 14.79], [8.02, -7.96, 14.35], [13.35, -7.99, 14.5], [4.67, -1.45, 14.99], [9.9, -1.16, 15.11], [-0.02, -1.53, 15.1], [7.42, -5.46, 15.02], [12.14, -5.66, 14.9], [2.05, -5.76, 14.69], [0.29, -2.9, 15.84], [5.27, -2.78, 15.66], [10.44, -2.59, 15.65], [2.57, -6.98, 15.64], [7.81, -6.92, 15.6], [12.8, -6.95, 15.59], [1.85, -2.86, 16.23], [6.77, -2.57, 16.23], [11.82, -2.38, 16.45], [4.08, -6.7, 16.17], [9.18, -6.78, 16.42], [14.05, -6.47, 16.49], [4.33, -3.3, 16.87], [9.3, -3.24, 16.61], [14.31, -3.02, 17.18], [6.6, -7.44, 16.53], [11.7, -7.59, 16.59], [1.61, -7.21, 16.91], [2.85, -3.06, 17.48], [7.87, -3.04, 17.34], [12.78, -2.9, 17.64], [5.19, -7.14, 17.28], [10.34, -7.31, 17.41], [0.16, -7.03, 17.58], [2.36, -4.35, 18.31], [7.42, -4.41, 18.07], [12.3, -4.35, 18.12], [4.78, -8.5, 18.04], [9.91, -8.7, 18.09], [14.54, -8.43, 18.17], [2.83, -1.76, 18.44], [7.93, -1.89, 18.48], [12.74, -1.84, 18.86], [5.33, -5.93, 18.34], [10.55, -6.21, 18.58], [0.27, -5.95, 18.78], [3.8, -0.69, 19.17], [8.88, -0.81, 19.2], [13.69, -0.65, 19.38], [6.34, -4.96, 19.15], [11.36, -5.0, 19.25], [1.3, -4.88, 19.41], [0.41, -3.67, 19.99], [5.57, -3.71, 19.82], [10.38, -3.88, 19.83], [2.93, -7.91, 19.79], [8.01, -8.04, 19.81], [12.74, -7.99, 20.07], [4.6, -1.4, 20.37], [9.7, -1.46, 20.42], [-0.2, -1.19, 20.5], [7.0, -5.77, 20.36], [12.29, -5.48, 20.49], [2.1, -5.56, 20.62], [8.66, -2.44, 9.58], [3.87, -0.35, 9.75], [1.28, -0.39, 9.66], [13.46, -5.92, 11.82], [10.23, -6.89, 11.77], [0.83, -7.37, 11.76], [12.93, -2.78, 11.74], [7.32, -2.63, 11.74], [2.69, -4.85, 11.46], [5.63, -0.65, 11.46], [1.29, -2.17, 11.94], [4.51, -4.54, 9.8], [12.21, -7.08, 12.28]], "top_of_the_easiest_route_A": [[2.06, -0.82, 23.58], [3.82, -7.45, 23.64], [2.19, -5.2, 23.88], [3.66, -2.78, 23.63], [5.43, -0.89, 23.56], [6.61, -6.88, 23.72], [4.87, -5.05, 23.5], [6.68, -3.21, 23.64], [8.08, -0.75, 23.67], [9.74, -7.26, 23.38], [8.36, -5.07, 23.51], [9.58, -2.79, 23.76], [11.22, -0.86, 23.61], [12.68, -7.21, 23.81], [11.17, -5.09, 23.8], [12.56, -3.02, 23.34], [14.09, -0.95, 23.8], [0.52, -7.18, 23.4], [14.11, -5.05, 23.71], [0.78, -3.08, 23.68], [0.29, -2.57, 21.15], [5.18, -2.75, 21.06], [10.23, -2.83, 21.06], [2.67, -6.99, 21.08], [7.71, -7.05, 21.05], [12.63, -6.87, 21.21], [1.59, -2.43, 22.08], [6.38, -2.33, 22.07], [11.56, -2.48, 21.91], [3.97, -6.7, 22.0], [8.97, -6.5, 21.9], [13.91, -6.81, 22.22], [4.13, -3.53, 22.04], [9.16, -3.43, 22.13], [14.15, -3.05, 22.34], [6.81, -7.83, 22.19], [11.47, -7.27, 22.32], [1.57, -7.72, 22.04], [2.66, -6.61, 1.05], [4.27, -4.54, 1.3], [2.69, -2.49, 1.17], [4.17, -0.37, 1.15], [5.64, -6.7, 1.18], [7.14, -4.58, 1.15], [5.67, -2.46, 1.14], [7.13, -0.35, 1.25], [8.67, -6.7, 1.1], [10.07, -4.55, 1.24], [8.61, -2.45, 1.18], [10.15, -0.36, 1.19], [11.57, -6.66, 1.18], [13.17, -4.6, 1.28], [11.67, -2.51, 1.11], [13.04, -0.31, 1.27], [14.66, -6.72, 1.19], [1.09, -4.52, 1.31], [14.56, -2.41, 1.14], [1.26, -0.36, 1.26], [2.66, -4.56, 3.32], [4.18, -2.46, 3.3], [2.7, -0.35, 3.3], [4.15, -6.66, 3.31], [5.68, -4.57, 3.32], [7.12, -2.43, 3.3], [5.64, -0.33, 3.3], [7.17, -6.68, 3.28], [8.62, -4.55, 3.26], [10.16, -2.46, 3.26], [8.65, -0.35, 3.31], [10.09, -6.66, 3.31], [11.62, -4.57, 3.3], [13.1, -2.44, 3.3], [11.59, -0.33, 3.3], [13.11, -6.68, 3.28], [14.59, -4.56, 3.36], [1.17, -2.44, 3.3], [14.61, -0.34, 3.29], [1.21, -6.67, 3.31], [2.66, -2.42, 5.43], [4.2, -0.33, 5.42], [2.67, -6.69, 5.44], [4.1, -4.55, 5.36], [5.65, -2.46, 5.44], [7.12, -0.32, 5.4], [5.67, -6.64, 5.46], [7.22, -4.53, 5.35], [8.66, -2.42, 5.38], [10.13, -0.31, 5.43], [8.63, -6.65, 5.43], [10.13, -4.54, 5.36], [11.62, -2.42, 5.4], [13.11, -0.32, 5.38], [11.61, -6.65, 5.39], [13.08, -4.54, 5.43], [14.58, -2.43, 5.41], [1.14, -0.33, 5.38], [14.59, -6.65, 5.4], [1.2, -4.54, 5.42], [2.63, -0.35, 7.53], [4.16, -6.68, 7.52], [2.72, -4.54, 7.62], [4.15, -2.41, 7.5], [5.62, -0.32, 7.67], [7.15, -6.67, 7.58], [5.68, -4.57, 7.4], [7.19, -2.38, 7.43], [8.62, -0.28, 7.51], [10.16, -6.63, 7.54], [8.64, -4.54, 7.53], [10.14, -2.38, 7.48], [11.68, -0.3, 7.5], [13.08, -6.61, 7.47], [11.55, -4.5, 7.5], [13.1, -2.41, 7.57], [14.61, -0.31, 7.55], [1.12, -6.62, 7.48], [14.6, -4.52, 7.52], [1.1, -2.45, 7.49], [2.6, -6.58, 9.63], [4.74, -6.92, 12.25], [2.53, -2.52, 9.62], [3.95, -2.59, 11.66], [5.54, -6.64, 9.81], [7.23, -5.85, 11.57], [5.78, -2.29, 9.62], [9.98, -1.73, 11.58], [8.67, -6.54, 9.74], [10.15, -4.5, 9.68], [7.03, -4.42, 9.5], [10.18, -0.18, 9.44], [11.72, -6.59, 9.76], [13.04, -4.41, 9.46], [11.52, -2.34, 9.76], [13.13, -0.33, 9.68], [14.52, -6.59, 9.65], [0.99, -4.52, 9.71], [14.6, -2.41, 9.81], [7.33, -0.17, 9.72], [1.68, -5.13, 12.53], [7.31, -4.2, 12.7], [12.55, -4.42, 12.65], [4.51, -8.33, 13.26], [10.11, -8.53, 12.61], [0.34, -0.25, 12.84], [2.68, -1.79, 12.91], [8.58, -1.9, 12.97], [13.1, -1.78, 13.19], [6.19, -6.26, 13.12], [10.4, -5.89, 13.17], [-0.39, -6.19, 13.09], [3.55, -0.93, 14.02], [9.15, -0.63, 13.83], [14.04, -0.73, 13.9], [6.65, -4.96, 13.99], [11.42, -4.85, 13.8], [0.79, -5.28, 13.84], [0.21, -3.94, 14.51], [5.53, -4.28, 14.89], [10.66, -3.55, 14.37], [2.54, -8.54, 14.96], [8.07, -8.03, 14.4], [13.11, -7.98, 14.48], [4.53, -1.84, 14.91], [9.99, -1.16, 15.1], [-0.08, -1.4, 15.15], [7.79, -5.48, 15.01], [12.24, -5.53, 15.03], [1.71, -6.04, 14.94], [0.33, -2.84, 15.7], [5.26, -2.97, 15.79], [10.43, -2.61, 15.66], [2.5, -7.16, 15.79], [7.9, -6.96, 15.63], [12.82, -6.9, 15.64], [1.86, -2.78, 16.22], [6.71, -2.5, 16.33], [11.81, -2.43, 16.45], [4.01, -6.73, 16.2], [9.2, -6.92, 16.54], [14.2, -6.54, 16.4], [4.3, -3.37, 17.01], [9.26, -3.19, 16.62], [14.29, -3.21, 16.95], [6.57, -7.35, 16.46], [11.78, -7.5, 16.72], [1.67, -7.41, 17.15], [2.79, -3.06, 17.51], [7.84, -3.01, 17.38], [12.82, -2.99, 17.57], [5.18, -7.13, 17.26], [10.4, -7.34, 17.52], [0.17, -7.1, 17.63], [2.23, -4.36, 18.27], [7.41, -4.4, 18.08], [12.31, -4.43, 18.09], [4.78, -8.52, 18.02], [10.02, -8.76, 18.18], [14.44, -8.47, 18.17], [2.8, -1.77, 18.49], [7.95, -1.88, 18.53], [12.83, -1.96, 18.82], [5.32, -5.95, 18.35], [10.52, -6.23, 18.69], [0.2, -5.99, 18.81], [3.81, -0.69, 19.17], [8.91, -0.81, 19.25], [13.65, -0.7, 19.4], [6.32, -4.97, 19.16], [11.37, -5.0, 19.26], [1.23, -4.9, 19.41], [0.36, -3.68, 20.0], [5.56, -3.72, 19.82], [10.41, -3.84, 19.81], [2.96, -7.91, 19.8], [8.04, -8.02, 19.8], [12.7, -8.04, 20.1], [4.62, -1.4, 20.36], [9.68, -1.44, 20.49], [-0.21, -1.19, 20.51], [6.99, -5.78, 20.37], [12.32, -5.48, 20.5], [2.08, -5.57, 20.6], [8.64, -2.38, 9.58], [3.89, -0.29, 9.72], [1.29, -0.24, 9.67], [13.23, -5.87, 11.72], [10.2, -6.87, 11.73], [0.7, -7.12, 11.77], [12.92, -2.74, 11.76], [7.36, -2.64, 11.76], [3.29, -5.27, 11.38], [5.58, -0.75, 11.47], [1.2, -1.56, 11.75], [4.43, -4.34, 9.52], [4.25, -3.85, 12.82]]}, "notes_on_the_results": {"doubts": ["For F as an interstitial, at the interface: in r²SCAN, the cell without the defect is magnetic, which may be an artefact.", "For F as an interstitial, at the interface: the final single point at its lowest form is magnetic, which lowers it by 0.13 eV in r²SCAN, and it wasn't relaxed in that state.", "For F as an interstitial, at the interface: the final single point at its highest point along [001] is magnetic, which lowers it by 0.10 eV in r²SCAN, and it wasn't relaxed in that state.", "For F as an interstitial, at the interface: the final single point at its highest point along [1-10] is magnetic, which lowers it by 0.10 eV in r²SCAN, and it wasn't relaxed in that state."]}, "run_times": ["search for forms and paths on the learned potential PET-MAD (235 atoms): 14,025 s on 16 vCPUs (Intel Xeon).", "r²SCAN relaxations of forms, paths and saddles in the DFT code, 16 runs (235 atoms): 22 to 327 s each on one H100.", "force constants on the learned potential PET-MAD, from which DFT's optimiser starts, 13 runs (235 atoms): 94 to 527 s each on 8 vCPUs (AMD EPYC, Intel Xeon).", "search for forms and paths on the learned potential PET-MAD, 20 runs (129 to 235 atoms): 4 to 6,933 s each on 8 vCPUs (AMD EPYC, Intel Xeon).", "r²SCAN single point, with a search for lower electronic states, in the DFT code, 19 runs (129 to 235 atoms): 78 to 340 s each on one H100.", "PBEsol stresses of the perfect crystal, for its lattice, in the DFT code (2 atoms): 5 s on 16 vCPUs (AMD EPYC).", "PBEsol single point, with a search for lower electronic states, in the DFT code, 6 runs (129 to 235 atoms): 24 to 52 s each on one H100.", "RPBE stresses of the perfect crystal, for its lattice, in the DFT code (2 atoms): 5 s on 16 vCPUs (AMD EPYC).", "RPBE single point, with a search for lower electronic states, in the DFT code, 6 runs (129 to 235 atoms): 24 to 43 s each on one H100.", "r²SCAN relaxations of forms, paths and saddles in the DFT code, 24 runs (129 atoms): 36 to 2,987 s each on 8 vCPUs (AMD EPYC, AMD EPYC 9755, Intel Xeon, Intel Xeon 6975P-C).", "r²SCAN single point, with a search for lower electronic states, in the DFT code (128 atoms): 607 s on 16 vCPUs (Intel Xeon).", "PBEsol single point, with a search for lower electronic states, in the DFT code (128 atoms): 121 s on 16 vCPUs (AMD EPYC).", "RPBE single point, with a search for lower electronic states, in the DFT code (128 atoms): 146 s on 16 vCPUs (AMD EPYC)."]}